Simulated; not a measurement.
{"formula": "Cu2ZnGeS4", "space_group": "I-4", "property": "the gap in a hybrid whose share of exact exchange follows the crystal's screening", "method": {"name": "a dielectric-dependent hybrid, starting from the crystal as relaxed in r²SCAN", "program": "dft", "run_in": "DD-r²SCANH with spin–orbit coupling", "in_general": "DD-r²SCANH is r²SCAN with a share 1/ε∞ of exact exchange at every range. Elements beyond Ni bring spin–orbit coupling, except beside some lanthanides. Zero-point motion, narrowing wide gaps by up to 1 eV, is omitted. Allowing for both, over 39 solids (Riemelmoser et al., 2026, Nat. Commun. 17, 8323) its mean error was 0.1 eV for gaps under 4.5 eV and 0.4 above. HSE06 rivals it only below 2 eV. The DFT code gives the permittivity and the levels, and our own scripts find the band edges among them.", "caveats": ["This hybrid has no fitted number, but its authors chose r²SCAN as its base by agreement with measured band gaps, and this crystal may have been among those compared."]}, "notes": ["The DFT code calculated the crystal as relaxed in r²SCAN, with no atom moved, in the dielectric-dependent hybrid DD-r²SCANH, which here is r²SCAN with 12.2% exact exchange at every range."], "structure": {"cell": {"a": 5.308, "c": 10.526}, "sites": [["Cu", "2a", 0, 0, 0], ["Cu", "2c", 0, 0.5, 0.25], ["Zn", "2b", 0, 0, 0.5], ["Ge", "2d", 0, 0.5, 0.75], ["S", "8g", 0.2423, 0.2501, 0.8729]], "relaxed_in": "r²SCAN", "starting_structure": "a calculated one from the Materials Cloud three-dimensional crystals database, as copied in the data set Massive Atomic Diversity"}, "values": {"band_gap_by_DD-r²SCANH_in_eV": 1.86, "excess_of_the_least_direct_gap_over_the_band_gap_by_DD-r²SCANH_in_eV": 0, "electronic_permittivity_by_r²SCAN": 8.2}, "notes_on_the_results": {"notes": ["That share is the inverse of the electronic permittivity, which by perturbation theory in r²SCAN is 8.20, the mean of the principal values 8.16, 8.22 and 8.22.", "Band gap in DD-r²SCANH, with spin–orbit coupling: 1.86 eV, direct, at Γ. Without the coupling the band gap is 1.87 eV."]}, "run_times": {"this_calculation": ["r²SCAN DFPT permittivity and Born charges with their ground state (8 atoms, 144 k-points, 9×9×9 k-mesh for the density and further k-points of its own for the field's response): 36 s on 16 vCPUs (AMD EPYC).", "r²SCAN-based global hybrid single point with band energies (8 atoms, 5×5×5 k-mesh, bands at 3 k-points): 1.7 min on 16 vCPUs (Intel Xeon).", "r²SCAN+SOC single point with band energies (8 atoms, 36 k-points, with a search for the band edges over many further k-points): 8 s on 16 vCPUs (Intel Xeon).", "r²SCAN-based global hybrid+SOC single point (8 atoms, 5×5×5 k-mesh): 4.8 min on 16 vCPUs (Intel Xeon).", "Together these used 1.9 vCPU-hours."]}}